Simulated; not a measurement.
{"formula": "LaHfNbO6", "space_group": "P-31c", "property": "refractive index and optical absorption", "method": {"name": "r²SCAN by independent particles, moved to HSE06's gap, without excitons, local fields, phonons or spin–orbit coupling", "program": "dft", "known_error": "In our tests on 54 crystals with direct gaps over 1.2 eV, it missed the refractive index measured below the gap by 3% on average, while Abbe numbers were about a quarter too high, and absorption near the edge was often only half the measured."}, "notes": ["r²SCAN misplaces the f levels of La, so the transitions from or to them are unreliable.", "The onsets share the error of HSE06's gap. In our tests on 35 oxides of early transition metals to which it gave over 4 eV, HSE06's gap was always wider than the measured one, mostly an edge of absorption, by 1.0 eV on average.", "The remaining notes are on the crystal's structure and ground state.", "In a wide-gap oxide of Ti, V, Nb, Ta, Mo or W, the gap in r²SCAN is typically 0 to 15% below the measured edge of absorption, by our tests."], "values": {"refractive_index_at_long_wavelengths": 2.03, "electronic_permittivity": 4.14, "refractive_index_at_589_nm": 2.08, "refractive_index_at_589_nm_by_polarisation": {"across c": 2.11, "along c": 2.02}, "birefringence_at_long_wavelengths": 0.08, "birefringence_at_589_nm": 0.086, "abbe_number": 33, "onset_of_direct_absorption_at_1_per_μm_eV": 5.54, "onset_above_band_gap_eV": 0.15, "onset_of_direct_absorption_at_10_per_μm_eV": 5.64, "direct_absorption_at_589_nm_per_μm": 0, "efficiency_of_an_ideal_solar_cell_0.5_μm_thick_by_direct_absorption_percent": 0.0}, "structure": {"cell": {"a": 5.392, "c": 10.233}, "sites": [["La", "2b", 0, 0, 0], ["Hf", "2c", "1/3", "2/3", 0.25], ["Nb", "2d", "2/3", "1/3", 0.25], ["O", "12i", 0.0117, 0.3742, 0.6424]], "relaxed_in": "r²SCAN", "starting_structure": "a calculated one from the Alexandria database"}, "ground_state": {"method": "r²SCAN", "program": "dft", "energy_above_hull_meV_per_atom": 69, "magnetic_order": "none"}, "notes_on_the_results": {"notes": ["Every transition is moved up by 1.09 eV, which makes the least direct gap 5.39 eV, as in HSE06. That is also its band gap.", "The transition across r²SCAN's least direct gap, at M, is forbidden or nearly so: its Kane energy 2|p|²/m is under 0.01 eV. The first transition at that point whose mean Kane energy is 1 eV or more lies 0.71 eV higher.", "The polarisations' onsets lie close together: their spread, from where one reaches 1 per μm to where all do, is 0.05 eV.", "Up to 12 eV, the mean ε₂, smoothed by 0.1 eV, has peaks of 7.4 at 6.2 eV, 5.8 at 8.6 eV and 5.3 at 10.6 eV."]}, "run_times": {"this_property": ["HSE06 single point with band energies (18 atoms, 32 k-points, bands at 2 k-points): 25 s on 16 vCPUs (AMD EPYC).", "r²SCAN single point with independent-particle optics, 2 runs (18 atoms, 75 k-points): 16 s (1 k-point for the optics, 76 empty bands) and 4.6 min (99 empty bands, k·p interpolation between the k-points) on 4 vCPUs (AMD EPYC).", "Together these used 26 vCPU-minutes."]}}